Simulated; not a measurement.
{"formula": "MgTi5Ga3", "space_group": "P6_3/mcm", "property": "Bader charges", "method": {"name": "r²SCAN, with Bader's analysis of the density", "program": "our DFT code", "known_error": "In our tests on over 100 crystals, our DFT code's and VASP's mean charges of an element differed by 0.01 e in the median, and by about 0.3 e at most, in perchlorates, where our DFT code's match a calculation with all the electrons."}, "notes": ["A Bader charge is not an oxidation state: in a salt it's usually smaller, and in an alloy it also counts how the atoms share the space.", "Our own script averages the atoms' charges, and gives any maximum of the density on a bond between two like atoms of a non-metal or metalloid to those atoms.", "Electrons between the atoms, as in an electride, count as an atom's unless the density has a maximum there."], "caution": "The crystal's structure or ground state is in some doubt; see the notes after the results.", "values": {"mean_charges_e": {"Mg": 1.46, "Ti": 0.87, "Ga": -1.93}, "mean_basin_volumes_Å3": {"Mg": 6.2, "Ti": 13.0, "Ga": 25.0}}, "structure": {"cell": {"a": 7.843, "c": 5.477}, "sites": [["Mg", "2b", 0, 0, 0], ["Ti", "4d", "1/3", "2/3", 0], ["Ti", "6g", 0.3285, 0, 0.25], ["Ga", "6g", 0.6561, 0, 0.25]], "relaxed_in": "r²SCAN", "starting_structure": "a calculated one from the Alexandria database"}, "ground_state": {"method": "r²SCAN", "program": "our DFT code", "energy_above_hull_meV_per_atom": 46, "magnetic_order": "antiferromagnetic", "kind_of_order_is_decided_in_this_method": false}, "notes_on_the_results": {"notes": ["The remaining notes are on the crystal's structure and ground state.", "The magnetic order is undecided, since the lowest states are too close to rank with confidence. DFT often gives a metal weak moments that the real one lacks, so this one's may not be real."]}, "run_times": {"this_property": ["Our DFT code, r²SCAN single point with Bader charges (18 atoms, 441 k-points, spin-polarised): 1.8 min on 16 vCPUs (AMD EPYC)."]}}